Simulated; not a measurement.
{"formula": "VNi6", "space_group": "R-3m", "property": "plasma frequency and Fermi velocity", "method": {"name": "r²SCAN", "program": "The DFT code and BoltzTraP2 26.3.1", "known_error": "In our tests on 28 metals, its plasma frequencies missed the measured ones by 13% in the median and were mostly too high, most of all in the magnets Fe and FeSn, at 1.7 and 2.6 times the measured."}, "notes": ["BoltzTraP2 interpolated the bands from 2128 irreducible k-points. The sums over the Fermi surface are at 300 K, without spin–orbit coupling. The plasma frequency is Drude's, unscreened. All electrons are taken to have one mean free path λ, which isn't calculated. Correlations that make electrons heavier are left out."], "values": {"plasma_frequency_eV": 2.78, "rms_fermi_velocity_1e5_m_per_s": 1.8, "resistivity_times_mean_free_path_1e-16_ohm_m2": 12.7, "lowest_plasma_frequency_eV": 2.54, "highest_plasma_frequency_eV": 2.89, "resistivity_times_mean_free_path_along_best_axis_1e-16_ohm_m2": 12.4, "resistivity_times_mean_free_path_along_worst_axis_1e-16_ohm_m2": 13.3}, "structure": {"cell": {"a": 3.933, "c": 16.836}, "sites": [["V", "3a", 0, 0, 0], ["Ni", "6c", 0, 0, 0.142], ["Ni", "6c", 0, 0, 0.2876], ["Ni", "6c", 0, 0, 0.431]], "relaxed_in": "r²SCAN", "starting_structure": "a calculated one from the Alexandria database"}, "ground_state": {"method": "r²SCAN", "program": "dft", "energy_above_hull_meV_per_atom": 117, "magnetic_order": "none"}, "notes_on_the_results": {"notes": ["The plasma frequency is 2.89 eV in the ab plane and 2.54 along c, with a root mean square of 2.78. On their own k-mesh, these sums have 0.98 states per eV and atom at the Fermi level.", "The resistivity times λ is 12.4 × 10⁻¹⁶ Ω m² in the ab plane and 13.3 along c, with a harmonic mean of 12.7."]}, "run_times": {"this_property": ["r²SCAN single point with band energies, 5 runs (7 atoms, 700 k-points): from 14 s (bands at 290 k-points) to 45 s (bands at 320 k-points) on 4 vCPUs, summing to 2.3 min.", "r²SCAN single point with band energies, 3 runs (7 atoms, 700 k-points): from 10 s (bands at 826 k-points) to 13 s (bands at 1,064 k-points) on 16 vCPUs (AMD EPYC), summing to 36 s.", "BoltzTraP2, band interpolation and Boltzmann transport, 4 runs (7 atoms): from 5 s (6 bands, 132 irreducible k-points) to 36 s (7 bands, 2,128 irreducible k-points) on 4 vCPUs (AMD EPYC), summing to 56 s.", "Together these used 22 vCPU-minutes."]}}